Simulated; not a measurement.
{"formula": "CaPdTeO6", "space_group": "P-31c", "property": "Seebeck coefficient against doping and temperature", "of": {"carriers": "holes"}, "method": {"name": "Boltzmann equation at a constant relaxation time, on r²SCAN's bands with spin–orbit coupling", "program": "The DFT code and BoltzTraP2 26.3.1", "known_error": "In our only tests with gaps over 1 eV in r²SCAN, on three oxides and TiCoSb, whose gaps reach 2.2 eV, it fell short of all 14 measured coefficients, typically by a third. Our checks add no k-points between the lines that a note describes, so a value can occasionally be off by several times what they show, above all where many bands cross near an edge, as in a supercell."}, "notes": ["Each mass is that of one parabolic band with as many holes and the same conductivity or Seebeck coefficient.", "The values without an axis are for grains of all orientations side by side.", "While one sign of carrier conducts, the coefficient depends on how the relaxation time changes with energy, and not on its length. The second set of values has scattering in proportion to the density of states, which in doped crystals missed measurements by more, nearly always falling short, and sometimes had the wrong sign.", "Doping only moves the Fermi level in the static crystal's bands, which is crude at 10²¹ per cm³. Phonon drag and polarons are left out, and whether the crystal can be so doped or so heated isn't calculated.", "The remaining notes are on the crystal's structure and ground state.", "In our tests on compounds of Rh, Ir, Pd, Pt or Au with oxygen or a halogen, the gap in r²SCAN was typically 30 to 50% narrower than HSE06's, which may itself be too wide."], "caution": "Some of these results are doubtful; see the notes after them.", "values": {"net_doping_per_cm3": [1e+18, 1e+19, 1e+20, 1e+21], "seebeck_coefficient_microvolt_per_K": {"300 K": [774, 575, 377, 181], "600 K": [831, 633, 434, 236], "900 K": [860, 662, 463, 265]}, "seebeck_coefficient_with_scattering_by_density_of_states_microvolt_per_K": {"300 K": [744, 545, 347, 152], "600 K": [812, 614, 416, 219], "900 K": [850, 652, 453, 256]}, "seebeck_coefficient_by_axis_microvolt_per_K": {"a": {"300 K": [795, 596, 398, 200], "600 K": [846, 648, 449, 250], "900 K": [870, 672, 473, 274]}, "c": {"300 K": [750, 551, 353, 156], "600 K": [807, 608, 410, 212], "900 K": [842, 643, 445, 247]}}, "conductivity_over_relaxation_time_1e18_per_ohm_m_s": {"300 K": [0.0047, 0.047, 0.47, 4.5], "600 K": [0.0035, 0.035, 0.35, 3.3], "900 K": [0.0028, 0.028, 0.28, 2.7]}, "conductivity_over_relaxation_time_by_axis_1e18_per_ohm_m_s": {"a": {"300 K": [0.0038, 0.038, 0.38, 3.8], "600 K": [0.0033, 0.033, 0.33, 3.2], "900 K": [0.0027, 0.027, 0.27, 2.7]}, "c": {"300 K": [0.0066, 0.066, 0.65, 5.8], "600 K": [0.004, 0.04, 0.4, 3.7], "900 K": [0.0029, 0.029, 0.29, 2.7]}}, "fermi_level_below_the_valence_band_top_eV": {"300 K": [-0.18, -0.12, -0.06, 0.01], "600 K": [-0.41, -0.29, -0.17, -0.04], "900 K": [-0.65, -0.47, -0.29, -0.11]}, "conductivity_mass_in_electron_masses": {"300 K": [6.0, 6.0, 6.0, 6.3], "600 K": [8.0, 8.0, 8.0, 8.4], "900 K": [10, 10, 10, 11]}, "seebeck_mass_in_electron_masses": {"300 K": [8.8, 8.8, 8.7, 8.1], "600 K": [6.8, 6.8, 6.8, 6.5], "900 K": [5.7, 5.7, 5.7, 5.5]}, "highest_power_factor_over_relaxation_time_1e10_W_per_m_K2_s": {"300 K": 15, "600 K": 19, "900 K": 19}, "doping_at_that_power_factor_per_cm3": {"300 K": 1e+21, "600 K": 1e+21, "900 K": 1e+21}, "seebeck_coefficient_at_that_power_factor_microvolt_per_K": {"300 K": 181, "600 K": 236, "900 K": 265}, "gap_of_these_bands_eV": 2.23}, "structure": {"cell": {"a": 5.162, "c": 10.092}, "sites": [["Ca", "2b", 0, 0, 0], ["Pd", "2c", "1/3", "2/3", 0.25], ["Te", "2d", "2/3", "1/3", 0.25], ["O", "12i", 0.0092, 0.3695, 0.6432]], "relaxed_in": "r²SCAN", "starting_structure": "a calculated one from the Alexandria database"}, "ground_state": {"method": "r²SCAN", "program": "dft", "energy_above_hull_meV_per_atom": 0, "magnetic_order": "none"}, "notes_on_the_results": {"notes": ["The holes are so heavy that they may hop rather than move in bands, which the calculation assumes.", "The bands have a gap of 2.23 eV, against a gap of 2.24 eV without spin–orbit coupling.", "Within 0.3 eV of their top, the valence bands have maxima at a point near k = (0.62, −0.31, 0.39) (2 valleys), at L (3 valleys, 0.05 eV lower), at a point near k = (0.67, −0.33, 0.36) (2 valleys, 0.06 eV lower), at a point near k = (0.4, 0.19, 0.14) (2 valleys, 0.20 eV lower) and further off at other points. Here k is in the reciprocal axes of the conventional cell. Valleys with a barrier of under 15 meV between them count as one. Where two bands cross, the interpolation can make the crossing look like a valley.", "The sums count the calculated bands' states within 1.2 eV of the band edges, with BoltzTraP2's limit on the Fermi function's argument (fd._FD_XMAX) set to 60. For the second set, our script finds the mean squared velocity at each energy in bins of 0.005 meV, on up to eight randomly shifted k-meshes.", "BoltzTraP2 interpolated the bands from 150 k-points that symmetry leaves distinct, and misses further points near the edges by about 1 meV. The crystal's lattice planes lie up to 10.1 Å apart, so each k-point near a band edge was put on a line of 16 across the zone, at right angles to those planes. As a check, the sums were repeated with lines of half as many, and with a Fourier series that is smoother from one line to the next, each time with other random shifts. That changes the given tables of Seebeck coefficients and conductivities by 3% or less, with a coefficient's size taken as at least 86 μV/K and at most 500.", "The highest power factor is sought among the dopings of 10¹⁷ to 10²¹ per cm³ that give the coefficient the carriers' own sign, and leave the Fermi level within 0.5 eV of the gap. At 300, 600 and 900 K it is still rising at one of those limits."]}, "run_times": {"this_property": ["r²SCAN+SOC single point with band energies, 2 runs (18 atoms, 48 k-points): 15 s (bands at 28 k-points) and 25 s (bands at 39 k-points) on 16 vCPUs (AMD EPYC).", "r²SCAN+SOC single point with band energies (18 atoms, 48 k-points, bands at 117 k-points): 2.9 min on 16 vCPUs (Intel Xeon).", "BoltzTraP2, band interpolation and Boltzmann transport, 3 runs (18 atoms, 14 bands): from 16 s (150 irreducible k-points) to 17 s (78 irreducible k-points) on 4 vCPUs (AMD EPYC), summing to 50 s.", "BoltzTraP2, band interpolation and search for valleys (18 atoms, 14 bands, 39 irreducible k-points): 2 s on 4 vCPUs (Intel Xeon).", "Together these used 60 vCPU-minutes."]}}